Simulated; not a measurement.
{"formula": "Ba6Sr3Zn", "space_group": "P2_1/m", "property": "Bader charges", "method": {"name": "r²SCAN, with Bader's analysis of the density", "program": "our DFT code", "known_error": "In our tests on over 100 crystals, our DFT code's and VASP's mean charges of an element differed by 0.01 e in the median, and by about 0.3 e at most, in perchlorates, where our DFT code's match a calculation with all the electrons."}, "notes": ["Sites are numbered by element in the order of the structure's list, and are given only where an element's atoms differ by 0.05 e or more.", "A Bader charge is not an oxidation state: in a salt it's usually smaller, and in an alloy it also counts how the atoms share the space.", "Our own script averages the atoms' charges, and gives any maximum of the density on a bond between two like atoms of a non-metal or metalloid to those atoms.", "Electrons between the atoms, as in an electride, count as an atom's unless the density has a maximum there.", "The remaining notes are on the crystal's structure and ground state.", "r²SCAN can give a metal moments that are too large, or that the real one lacks, and can choose the wrong order."], "caution": "The crystal's structure or ground state is in some doubt; see the notes after the results.", "structure": {"cell": {"a": 15.656, "b": 4.388, "c": 17.454, "beta": 107.15}, "sites": [["Ba", "2e", 0.0991, 0.25, 0.3264], ["Ba", "2e", 0.2067, 0.25, 0.1103], ["Ba", "2e", 0.3551, 0.25, 0.7354], ["Ba", "2e", 0.6172, 0.25, 0.7027], ["Ba", "2e", 0.7591, 0.25, 0.1184], ["Ba", "2e", 0.8717, 0.25, 0.4163], ["Sr", "2e", 0.0216, 0.25, 0.8929], ["Sr", "2e", 0.3703, 0.25, 0.5043], ["Sr", "2e", 0.4508, 0.25, 0.0803], ["Zn", "2e", 0.1069, 0.25, 0.7336]], "relaxed_in": "r²SCAN", "starting_structure": "a calculated one from the Alexandria database"}, "values": {"mean_charges_e": {"Ba": 0.34, "Sr": -0.11, "Zn": -1.7}, "charges_of_unlike_sites_e": {"Ba1": 0.71, "Ba2": -0.24, "Ba3": 0.22, "Ba4": 0.12, "Ba5": 0.64, "Ba6": 0.59, "Sr1": 0.18, "Sr2": -0.22, "Sr3": -0.3}, "mean_basin_volumes_Å3": {"Ba": 55.5, "Sr": 62.0, "Zn": 53.7}}, "ground_state": {"method": "r²SCAN", "program": "our DFT code", "energy_above_hull_meV_per_atom": 65, "magnetic_order": "antiferromagnetic"}, "notes_on_the_results": {"notes": ["The remaining notes are on the crystal's structure and ground state.", "Started from a learned potential's guess instead, DFT relaxes the crystal into another form, with space group P2_1/m and 59.09 Å³ per atom, which is 23 meV per atom lower, and which the energy above the hull doesn't count."]}, "run_times": {"this_property": ["Our DFT code, r²SCAN single point with Bader charges, with its SCF unconverged (40 atoms, 48 k-points, spin-polarised): 24 min on 16 vCPUs (Intel Xeon).", "Our DFT code, r²SCAN single point with Bader charges (40 atoms, 48 k-points, spin-polarised): 44 min on 32 vCPUs (Intel Xeon).", "Together these used 30 vCPU-hours."]}}